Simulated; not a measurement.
{"formula": "Fe10O11F9", "space_group": "P1", "property": "magnetic ground state among collinear orders", "method": {"name": "r²SCAN+U (U = 2.5 eV on Fe)", "program": "dft", "known_error": "On oxides and halides with a U in our tests, it told rightly whether a magnet has a net moment or is an antiferromagnet in 158 of 184, missed measured ordered moments by 0.3 μB on average, and gave an order to 10 of 11 that really have none. Its competing phases and elements may have used any of our builds. Put on one zero, their energies agreed within 0.13 meV per atom in nine of ten, but about one magnetic run in fifty ended in another state."}, "notes": ["The moments are spins alone, and a site's is that within a sphere whose radius is about 0.4 of its atom's shortest bond.", "A label such as Fe1 counts that element's sites, in the structure's order.", "In our tests on oxides, the gap in r²SCAN with a U missed measured ones by 0.5 eV on average, and was about as often too wide as too narrow."], "caution": "Some of these results are doubtful; see the notes after them.", "values": {"magnetic_order": "antiferromagnetic", "kind_of_order_is_decided_in_this_method": true, "net_moment_μB_per_formula_unit": 0.0, "site_moments_μB": {"Fe1": [3.85, -3.85], "Fe2": [3.86, -3.86], "Fe3": [3.52, -3.52], "Fe4": [3.83, -3.83], "Fe5": [3.86, -3.86], "Fe6": [3.88, -3.88], "Fe7": [3.84, -3.84], "Fe8": [3.86, -3.86], "Fe9": [3.89, -3.89], "Fe10": [3.85, -3.85], "O1": [0.11, -0.11], "O3": [0.07, -0.07], "O4": [0.09, -0.09], "O6": [0.05, -0.05], "O7": [0.08, -0.08], "O8": [0.08, -0.08], "O9": [0.05, -0.05], "F1": [0.09, -0.09], "F2": [0.04, -0.04], "F3": [0.06, -0.06], "F4": [0.06, -0.06], "F5": [0.07, -0.07], "F6": [0.05, -0.05], "F7": [0.05, -0.05], "F8": [0.07, -0.07], "F9": [0.05, -0.05]}, "list_of_orders": [{"order": "the ground state's order (spins opposed in all of the Fe7–Fe9 pairs at 2.88 Å, all of the Fe2–Fe3 pairs at 3.04 Å, none of the Fe10–Fe3 pairs at 3.04 Å, none of the Fe1–Fe2 pairs at 3.07 Å, all of the Fe1–Fe8 pairs at 3.36 Å, all of the Fe3–Fe9 pairs at 3.56 Å, all at 3.58 Å and all of the Fe1–Fe6 pairs at 3.76 Å)", "energy_meV_per_magnetic_atom": -174}, {"order": "spins opposed in none of the Fe7–Fe9 pairs at 2.88 Å, none of the Fe2–Fe3 pairs at 3.04 Å, none of the Fe10–Fe3 pairs at 3.04 Å, none of the Fe1–Fe2 pairs at 3.07 Å, all of the Fe1–Fe8 pairs at 3.36 Å, all of the Fe3–Fe9 pairs at 3.56 Å, all at 3.58 Å and all of the Fe1–Fe6 pairs at 3.76 Å", "energy_meV_per_magnetic_atom": -168}, {"order": "spins opposed in all of the Fe7–Fe9 pairs at 2.88 Å, all of the Fe2–Fe3 pairs at 3.04 Å, none of the Fe10–Fe3 pairs at 3.04 Å, all of the Fe1–Fe2 pairs at 3.07 Å, all of the Fe1–Fe8 pairs at 3.36 Å, all of the Fe3–Fe9 pairs at 3.56 Å, all at 3.58 Å and all of the Fe1–Fe6 pairs at 3.76 Å", "energy_meV_per_magnetic_atom": -165}, {"order": "parallel spins", "energy_meV_per_magnetic_atom": 0}]}, "structure": {"cell": {"a": 4.652, "b": 4.646, "c": 15.119, "alpha": 89.7, "beta": 89.55, "gamma": 88.81}, "sites": [["Fe", "1a", 0, 0, 0], ["Fe", "1a", 0.0035, 0.9932, 0.2014], ["Fe", "1a", 0.0255, 0.9424, 0.4008], ["Fe", "1a", 0.0692, 0.9409, 0.7996], ["Fe", "1a", 0.4846, 0.4292, 0.6973], ["Fe", "1a", 0.4875, 0.4304, 0.8996], ["Fe", "1a", 0.4981, 0.4113, 0.306], ["Fe", "1a", 0.5023, 0.4094, 0.1017], ["Fe", "1a", 0.5667, 0.4777, 0.4938], ["Fe", "1a", 0.9899, 0.9932, 0.6003], ["O", "1a", 0.196, 0.1503, 0.1009], ["O", "1a", 0.1996, 0.1306, 0.3044], ["O", "1a", 0.2081, 0.1449, 0.6978], ["O", "1a", 0.208, 0.1457, 0.8997], ["O", "1a", 0.3156, 0.6507, 0.3983], ["O", "1a", 0.3335, 0.6363, 0.7988], ["O", "1a", 0.6907, 0.2558, 0.2035], ["O", "1a", 0.696, 0.2663, 0.9989], ["O", "1a", 0.7093, 0.2814, 0.5986], ["O", "1a", 0.7263, 0.2449, 0.3991], ["O", "1a", 0.8446, 0.779, 0.4978], ["F", "1a", 0.2276, 0.1686, 0.5014], ["F", "1a", 0.2949, 0.6458, 0.2005], ["F", "1a", 0.2958, 0.6547, 0.0015], ["F", "1a", 0.3163, 0.6702, 0.5978], ["F", "1a", 0.7176, 0.2354, 0.7987], ["F", "1a", 0.7971, 0.7577, 0.1004], ["F", "1a", 0.8064, 0.7446, 0.2972], ["F", "1a", 0.8169, 0.7539, 0.6999], ["F", "1a", 0.8153, 0.7511, 0.8994]], "relaxed_in": "r²SCAN+U (U = 2.5 eV on Fe)", "starting_structure": "a calculated one from the Materials Project"}, "ground_state": {"method": "r²SCAN+U", "program": "dft", "energy_above_hull_meV_per_atom": 38}, "notes_on_the_results": {"notes": ["By their coarse meshes of k-points, the list's energies can be several meV off.", "Spins are opposed in all of the Fe7–Fe9 pairs at 2.88 Å and in all of the Fe2–Fe3 pairs at 3.02 Å.", "This is the lowest state found from 60 collinear starts. The list's distances and energies, per Fe, are from rougher runs with fewer k-points, on the structure relaxed from parallel spins. With the two compared states relaxed and with the full k-points, this state lies 187 meV per Fe below parallel spins. The list leaves out further states, from −164 up.", "The electrons with a U may settle in several states, and this is the lowest that a search found in this cell."]}}